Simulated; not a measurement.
{"formula": "TlAgMg2F6", "space_group": "Fm-3m", "property": "Bader charges", "method": {"name": "r²SCAN, with Bader's analysis of the density", "program": "our DFT code", "known_error": "In our tests on over 100 crystals, our DFT code's and VASP's mean charges of an element differed by 0.01 e in the median, and by about 0.3 e at most, in perchlorates, where our DFT code's match a calculation with all the electrons."}, "notes": ["A Bader charge is not an oxidation state: in a salt it's usually smaller, and in an alloy it also counts how the atoms share the space.", "Our own script averages the atoms' charges, and gives any maximum of the density on a bond between two like atoms of a non-metal or metalloid to those atoms.", "The values leave out spin–orbit coupling.", "The remaining notes are on the crystal's structure and ground state.", "r²SCAN puts Cu's and Ag's filled d levels too high, so such a compound's gap is typically 1 to 2 eV too narrow, and can close."], "structure": {"cell": {"a": 7.997}, "sites": [["Tl", "4a", 0, 0, 0], ["Ag", "4b", 0.5, 0.5, 0.5], ["Mg", "8c", 0.25, 0.25, 0.25], ["F", "24d", 0, 0.25, 0.25]], "relaxed_in": "r²SCAN", "starting_structure": "a calculated one, made by putting other elements into a structure from the Materials Project or the Crystallography Open Database and relaxing it with the learned potential PET-OMat"}, "values": {"mean_charges_e": {"Tl": 0.88, "Ag": 0.8, "Mg": 1.8, "F": -0.88}, "mean_basin_volumes_Å3": {"Tl": 22.2, "Ag": 19.2, "Mg": 4.5, "F": 12.9}}, "ground_state": {"method": "r²SCAN", "program": "our DFT code", "energy_above_hull_meV_per_atom": 19, "magnetic_order": "none"}, "run_times": {"this_property": ["Our DFT code, r²SCAN single point with Bader charges (10 atoms, 7×7×7 k-mesh): 8 s on 4 vCPUs (Intel Xeon)."]}}